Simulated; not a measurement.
{"formula": "ScNiAl5", "space_group": "P4/mmm", "property": "plasma frequency and Fermi velocity", "method": {"name": "r²SCAN", "program": "The DFT code and BoltzTraP2 26.3.1", "known_error": "In our tests on 28 metals, its plasma frequencies missed the measured ones by 13% in the median and were mostly too high, most of all in the magnets Fe and FeSn, at 1.7 and 2.6 times the measured."}, "notes": ["BoltzTraP2 interpolated the bands from 168 irreducible k-points. The sums over the Fermi surface are at 300 K, without spin–orbit coupling. The plasma frequency is Drude's, unscreened. All electrons are taken to have one mean free path λ, which isn't calculated. Correlations that make electrons heavier are left out."], "structure": {"cell": {"a": 4.12, "c": 6.622}, "sites": [["Sc", "1a", 0, 0, 0], ["Ni", "1b", 0, 0, 0.5], ["Al", "1c", 0.5, 0.5, 0], ["Al", "4i", 0, 0.5, 0.301]], "relaxed_in": "r²SCAN", "starting_structure": "a calculated one from the Open Quantum Materials Database"}, "values": {"plasma_frequency_eV": 5.09, "rms_fermi_velocity_1e5_m_per_s": 7.55, "resistivity_times_mean_free_path_1e-16_ohm_m2": 15.1, "lowest_plasma_frequency_eV": 3.46, "highest_plasma_frequency_eV": 5.74, "resistivity_times_mean_free_path_along_best_axis_1e-16_ohm_m2": 12.2, "resistivity_times_mean_free_path_along_worst_axis_1e-16_ohm_m2": 29.5}, "ground_state": {"method": "r²SCAN", "program": "dft", "energy_above_hull_meV_per_atom": 11, "magnetic_order": "none"}, "notes_on_the_results": {"notes": ["The plasma frequency is 5.74 eV in the ab plane and 3.46 along c, with a root mean square of 5.09. On their own k-mesh, these sums have 0.28 states per eV and atom at the Fermi level.", "The resistivity times λ is 12.2 × 10⁻¹⁶ Ω m² in the ab plane and 29.5 along c, with a harmonic mean of 15.1."]}, "run_times": {"this_property": ["r²SCAN single point with band energies, 2 runs (7 atoms, 384 k-points): 8 s (bands at 75 k-points) and 10 s (bands at 168 k-points) on 4 vCPUs (AMD EPYC).", "r²SCAN single point with band energies (7 atoms, 384 k-points, bands at 320 k-points): 6 s on 16 vCPUs (AMD EPYC).", "BoltzTraP2, band interpolation and Boltzmann transport, 2 runs (7 atoms, 5 bands): 10 s (75 irreducible k-points) and 11 s (168 irreducible k-points) on 4 vCPUs (AMD EPYC).", "Together these used 4.2 vCPU-minutes."]}}